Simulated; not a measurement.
{"step": "Al(CH3CH(CH2)CH3)2* + Ni(tmeda)Cl2* → Al(CH3CH(CH2)CH3)2Cl* + Ni(tmeda)Cl*", "abbreviations": {"CH3CH(CH2)CH3": "isobutyl, C4H9", "tmeda": "tetramethylethylenediamine, C6H16N2"}, "face": "Ni₂Al₃(10-11)", "about": "Part of a network of reactions for the thermal atomic layer deposition of Ni2Al3 on itself. The slab was cut from the crystal at rev-vdW-DF2's lattice (a = 4.023, c = 4.895 Å), and is 8.5 Å thick, with its lowest 56% of atoms held and Al outermost. In rev-vdW-DF2 it had the lowest surface energy of 27 endings of 9 low-index faces that aren't polar, each in its smallest cell, at chemical potentials midway between those of the film's equilibria with its two neighbouring solids. In rev-vdW-DF2's tests of this slab with Cl, CO and an adatom, a finer k-mesh than the energies' moved an energy of adsorption by up to 0.01 eV (0.9%), a wider cell (where the site was the same) by 0.01 eV (0.9%), and more held layers by 0.04 eV (2.9%), where the percentages are of those energies' mean size.", "method": "Plane-wave PAW DFT in our DFT code. rev-vdW-DF2 made the structures and vibrations, from starts that learned potentials proposed, and r²SCAN+rVV10, optB88-vdW and RPBE are single points on those structures. optB88-vdW is close kin to rev-vdW-DF2, so their agreement shows little, and RPBE has no dispersion, so it binds large fragments too weakly. A star marks what is adsorbed. Each fragment is alone in its cell on a clean face, where a film that grows is crowded and rough. Energies are electronic, with no zero-point energy unless they say so. The slab is Al96Ni48, with its lowest 80 atoms held, in a cell of 1.93 nm² by 30 Å, with a dipole correction. Its k-mesh is 2×2 shifted for structures and 3×3 for energies, which are extrapolated from a Gaussian smearing of 0.2 eV. Each energy had a search for lower electronic states. rev-vdW-DF2's also tested for a magnet, and the other methods have spin only where it found one. Wavenumbers are with the slab held still, so by the reduced mass the stretch of a bond to one of its atoms is too low, by up to about half where that atom is much the lighter. Reactants and products are each at their lowest found, and apart, from runs that aren't among those timed here. For a metal complex that any cycle doses, a whole silane, H2, O2, O3 and N2O, that is only among the forms in which it lands from the gas. Atoms count as bonded within 1.22 times the sum of their covalent radii plus 0.1 Å, and hollows of different stacking aren't told apart.", "search": "The learned potential PET-MAD began 54 scans and 120 guesses with the bonds half made, and refined the lowest, which it also tried at 72 other places. Another learned potential climbed from 32 copies of the lowest tops. DFT tried 4 of the lowest paths, and a lower one may exist. Moves between sites and conformers are taken to be faster than the step. One calculator jumped between all these structures, which is the likely cause of any warning on its trajectory's energy. This is a second and harder search, whose top is given in place of the first one's.", "known_errors": ["Against 15 barriers of small molecules on Ru, Rh, Ir and NiAl, derived from measurements (three are those of functionals that match molecular beams, one of them RPBE), the mean absolute error was 0.41 eV (46% of the mean size) in rev-vdW-DF2, 0.50 (55%) in r²SCAN+rVV10, 0.35 (39%) in optB88-vdW and 0.16 (18%) in RPBE. On average rev-vdW-DF2 put the 7 from the gas 0.56 eV (77%) too low, the 5 splittings on the surface 0.29 eV (31%) too low and the 3 recombinations 0.28 eV (22%) too high. In rev-vdW-DF2, 29 differences between them of over 0.2 eV (0.87 on average) were 58% off, and 86% had the right sign. So rev-vdW-DF2 missed our pass mark (0.2 eV and 25%, with differences under 50% off and 85% right in sign). RPBE met it. Trends between faces are barely tested. No measured case had a halogen, a precursor or a large ligand, or was on Mo or a silicide.", "In all 26 whole reactions that were checked against tabulated enthalpies (of metal halides, carbonyls and RuO₄), all four methods put the way from the gaseous precursor to the film too far uphill, by a mean 1.6 to 1.9 eV a molecule (47% to 57% of the mean size). Their spread doesn't show this error, and how it's shared among the steps is unknown.", "A random 162 steps were searched again on PET-MAD alone, about three times as hard and from another seed. In rev-vdW-DF2 its top was over 0.1 eV lower (about 14% of a typical barrier) in 24, and that much higher in 11. Only 10 of the lower ones were converged saddles that lead to the products, and those were at most 0.5 eV lower.", "As a test of the program alone, VASP made r²SCAN+rVV10 single points on the same structures for 1099 steps of smaller fragments without spin. Its barriers differed from our DFT code's by a mean 0.004 eV (0.6% of their mean size), and by at most 0.03."], "outcome": "The top is a saddle that was converged on DFT's forces, with a negative curvature along its mode. DFT relaxations from its two sides gave the structures before and after it. Those could stop at 0.05 eV/Å, so either may be a shelf and no true minimum.", "top_above_the_reactants_eV": {"r²SCAN+rVV10": 1.19, "optB88-vdW": 0.79, "RPBE": 0.68}, "reaction_energy_eV": {"rev-vdW-DF2": -0.43, "r²SCAN+rVV10": -0.35, "optB88-vdW": -0.5, "RPBE": -0.49, "range": "0.15 eV, 34% of their mean size (0.15 eV without RPBE)", "signs": "agree"}, "rates": {"about": "By transition-state theory, at kT/h over the highest in free energy of the top and the two sides, with no tunnelling, diffusion or count of equivalent paths. Where two fragments meet, a constant is per site, and is to be multiplied by both coverages. The adsorbate's atoms vibrate harmonically on a rigid slab, with imaginary modes and those under 50 cm⁻¹ raised to that, which understates the entropy of what is loosely bound.", "°C": [200, 300, 400], "forward": {"rev-vdW-DF2_zero_point_change_to_the_top_eV": -0.04, "rev-vdW-DF2_prefactor_over_the_top_at_300_°C_per_s": "6.1e+13", "log10_rate_constant_per_s": {"rev-vdW-DF2": [3.9, 5.6, 6.9], "r²SCAN+rVV10": [1.5, 3.7, 5.2], "optB88-vdW": [5.7, 7.2, 8.2], "RPBE": [6.9, 8.2, 9.0], "range": [5.4, 4.5, 3.8], "range_without_RPBE": [4.2, 3.5, 3.0]}}, "backward": {"rev-vdW-DF2_zero_point_change_to_the_top_eV": -0.03, "rev-vdW-DF2_prefactor_over_the_top_at_300_°C_per_s": "7.1e+13", "log10_rate_constant_per_s": {"rev-vdW-DF2": [-0.8, 1.8, 3.6], "r²SCAN+rVV10": [-2.4, 0.5, 2.5], "optB88-vdW": [0.3, 2.7, 4.4], "RPBE": [1.6, 3.8, 5.3], "range": [4.0, 3.3, 2.8], "range_without_RPBE": [2.7, 2.2, 1.9]}}}, "in_rev-vdW-DF2": {"apart": {"Al(CH3CH(CH2)CH3)2*": "Al to 4 Al; C to 1 Al", "Ni(tmeda)Cl2*": "Ni to 4 Al; N to 1 Al; Cl to 1 Al (×2)", "Al(CH3CH(CH2)CH3)2Cl*": "Al to 1 Al; Cl to 1 Al", "Ni(tmeda)Cl*": "Ni to 4 Al; N to 1 Al; Cl to 1 Al"}, "along_the_path": {"before": {"eV_against_the_top_on_the_structures_mesh": -0.33, "parting_Ni28–Cl53_Å": 2.6, "forming_Al1–Cl53_Å": 4.33, "bonded": "Al to 4 Al; Ni to 4 Al; Cl to 1 Al (×2)"}, "top": {"eV_against_the_top_on_the_structures_mesh": 0.0, "parting_Ni28–Cl53_Å": 2.95, "forming_Al1–Cl53_Å": 3.06, "bonded": "Al to 1 Al; Ni to 4 Al; Cl to 1 Al (×2)"}, "after": {"eV_against_the_top_on_the_structures_mesh": -0.06, "parting_Ni28–Cl53_Å": 3.08, "forming_Al1–Cl53_Å": 2.48, "bonded": "Al to 1 Al; Ni to 4 Al; Cl to 1 Al (×2)"}}, "at_the_top": {"bonds_to_the_slab_Å": {"Al1–Al(s)": [2.59], "Ni28–Al(s)": [2.34, 2.39, 2.51, 2.58], "Cl53–Al(s)": [2.32], "Cl54–Al(s)": [2.33]}, "own_bonds_Å": {"Al1–C2": 2.01, "C2–C5": 1.53, "C5–C7": 1.53, "C5–C11": 1.53, "Al1–C15": 2.02, "C15–C18": 1.54, "C18–C20": 1.53, "C18–C24": 1.53, "C29–N33": 1.46, "N33–C34": 1.46, "N33–C38": 1.47, "C38–C41": 1.53, "Ni28–N44": 2.16, "C41–N44": 1.5, "N44–C45": 1.48, "N44–C49": 1.48, "Ni28–Cl54": 2.41}, "bader_charge_e": "not given, as its basins were doubtful", "work_function_eV": {"clean": 3.88, "with_it": 3.58}, "largest_move_of_a_slab_atom_Å": 0.34, "wavenumbers_cm-1": "56i 22 26 37 41 46 51 62 65 66 68 74 77 82 92 103 107 108 115 121 133 150 154 156 194 197 205 210 228 233 240 242 247 250 250 267 270 290 297 304 330 338 343 346 363 377 395 412 432 443 465 474 525 560 591 618 666 758 792 793 793 886 909 911 924 936 937 938 952 975 979 996 1010 1010 1024 1032 1044 1060 1081 1083 1124 1133 1137 1151 1154 1157 1166 1175 1185 1188 1219 1244 1261 1273 1277 1284 1291 1314 1324 1338 1340 1359 1361 1366 1381 1384 1386 1389 1402 1405 1409 1409 1417 1418 1424 1425 1428 1430 1430 1439 1441 1442 1445 1445 1446 1448 1449 1455 2704 2799 2810 2818 2839 2856 2863 2870 2891 2892 2899 2899 2908 2923 2925 2926 2930 2937 2941 2960 2971 2976 2977 2983 2984 2987 2991 2991 2993 2994 2995 3020 3020 3062", "structure_Å": "Al1 0.00 0.00 2.59; C2 -0.61 -1.34 3.96; H3 -0.83 -0.74 4.86; H4 -1.60 -1.67 3.58; C5 0.21 -2.57 4.35; H6 -0.36 -3.15 5.11; C7 0.43 -3.51 3.17; H8 1.00 -4.41 3.45; H9 -0.53 -3.83 2.72; H10 1.02 -2.98 2.39; C11 1.54 -2.17 5.00; H12 2.17 -1.63 4.28; H13 2.10 -3.05 5.35; H14 1.36 -1.51 5.87; C15 -0.37 1.87 3.23; H16 0.26 2.61 2.71; H17 0.01 1.88 4.28; C18 -1.82 2.38 3.24; H19 -2.20 2.35 2.19; C20 -1.92 3.84 3.69; H21 -1.57 3.94 4.74; H22 -2.95 4.22 3.63; H23 -1.28 4.49 3.07; C24 -2.77 1.50 4.06; H25 -2.82 0.47 3.66; H26 -3.79 1.91 4.06; H27 -2.43 1.42 5.10; Ni28 5.36 -1.18 1.62; C29 7.07 3.36 3.89; H30 7.12 3.23 2.80; H31 7.97 3.91 4.21; H32 6.18 4.00 4.12; N33 7.01 2.07 4.55; C34 7.03 2.24 6.00; H35 6.14 2.81 6.36; H36 7.94 2.78 6.29; H37 7.03 1.27 6.51; C38 5.84 1.31 4.10; H39 5.75 1.44 3.01; H40 4.90 1.72 4.54; C41 5.91 -0.19 4.41; H42 4.89 -0.59 4.49; H43 6.42 -0.35 5.38; N44 6.61 -1.02 3.38; C45 6.81 -2.37 3.95; H46 5.85 -2.78 4.27; H47 7.24 -3.03 3.19; H48 7.49 -2.31 4.82; C49 7.96 -0.47 3.11; H50 8.55 -0.39 4.05; H51 7.90 0.52 2.65; H52 8.48 -1.16 2.42; Cl53 3.03 0.42 2.45; Cl54 4.04 -3.03 2.44; Al(s) 0.61 -0.62 0.15; Al(s) 4.07 -2.73 0.12; Al(s) 6.18 0.40 0.03; Al(s) 3.51 -0.06 0.23; Al(s) 6.71 -2.21 0.02"}}, "notes": ["Whatever has over nine atoms other than H is in a wider cell than the rest. Each energy is taken against its own cell's clean slab."], "run_times": ["a search for a fragment's poses with the learned potential PET-MAD (171 atoms): 4,676 s on 16 vCPUs (Intel Xeon 6975P-C).", "a search for a step's saddles with the learned potential PET-MAD (198 atoms): 14,619 s on 16 vCPUs (AMD EPYC 9755).", "rev-vdW-DF2 search for a saddle and its ends in our DFT code, with the learned potential PET-MAD choosing the steps, 2 runs (198 atoms): 2,619 to 4,544 s each on 16 vCPUs (AMD EPYC 9755).", "rev-vdW-DF2 relaxation of a slab in our DFT code (144 atoms): 128 s on 16 vCPUs (Intel Xeon).", "a run of our DFT code that needed more memory, 2 runs (144 to 198 atoms): 333 to 572 s each on 16 vCPUs (Intel Xeon, Intel Xeon 6975P-C).", "rev-vdW-DF2 single point on a slab in our DFT code, with a search for lower electronic states, 2 runs (144 to 198 atoms): 502 to 515 s each on 32 vCPUs (AMD EPYC, Intel Xeon 6975P-C).", "r²SCAN+rVV10 single point on a slab in our DFT code, with a search for lower electronic states, 2 runs (144 to 198 atoms): 364 to 803 s each on 16 vCPUs (AMD EPYC 9755, Intel Xeon).", "optB88-vdW single point on a slab in our DFT code, with a search for lower electronic states, 2 runs (144 to 198 atoms): 301 to 357 s each on 16 vCPUs (AMD EPYC 9755, Intel Xeon).", "RPBE single point on a slab in our DFT code, with a search for lower electronic states, 2 runs (144 to 198 atoms): 250 to 268 s each on 16 vCPUs (AMD EPYC 9755, Intel Xeon).", "rev-vdW-DF2 single point on a slab in our DFT code, with a search for lower electronic states (144 atoms): 91 s on 16 vCPUs (Intel Xeon).", "searches for saddles and their ends with a learned potential, and not DFT (198 atoms): 17 s on one shared H100.", "rev-vdW-DF2 force constants of an adsorbate by finite differences in our DFT code, 9 runs (198 atoms): 1,588 to 3,513 s each on 16 vCPUs (AMD EPYC, AMD EPYC 9755, Intel Xeon 6975P-C)."]}